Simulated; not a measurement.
{"formula": "Cd2SnGeP4", "space_group": "I-4", "property": "band gap under pressure", "method": {"name": "r²SCAN, from cells of slightly less and more volume with the shape and atoms relaxed, at 0 K", "program": "dft", "known_error": "In our tests of r²SCAN on nine mostly stiff crystals without moments, the gap's dE/d ln V was on average 1.0 eV from the measured one and its dE/dP 7 meV per GPa, though a soft crystal's error per GPa can be many times that."}, "notes": ["The slopes leave out spin–orbit coupling, which can change them."], "values": {"gap_slope_with_pressure_meV_per_GPa": 84.0, "gap_slope_with_log_volume_eV": -5.81, "least_direct_gap_slope_with_log_volume_eV": -5.81, "hydrostatic_bulk_modulus_GPa": 69.2}, "structure": {"cell": {"a": 5.844, "c": 11.229}, "sites": [["Cd", "2a", 0, 0, 0], ["Cd", "2c", 0, 0.5, 0.25], ["Sn", "2b", 0, 0, 0.5], ["Ge", "2d", 0, 0.5, 0.75], ["P", "8g", 0.2293, 0.2649, 0.6309]], "relaxed_in": "r²SCAN", "starting_structure": "a calculated one from the Open Quantum Materials Database"}, "ground_state": {"method": "r²SCAN", "program": "dft", "energy_above_hull_meV_per_atom": 4, "band_gap_eV": 1.01, "band_gap_with_spin_orbit_eV": 1.01, "magnetic_order": "none"}, "notes_on_the_results": {"notes": ["With 2% less and more volume (steps of 0.02 in ln V), and the shape and atoms relaxed, the pressure changes by +1.45 and −1.32 GPa, which is a bulk modulus of 69.2 GPa. Each 1% of volume changes a by 0.33% and c by 0.34%.", "The r²SCAN gap changes by +117 meV when squeezed and by −116 meV when stretched, so dE/d ln V is −5.81 eV and dE/dP is 84.0 meV per GPa.", "The gap stays direct, so the least direct gap has nearly the same slope.", "The remaining notes are on the crystal's structure and ground state.", "At its size, the gap in r²SCAN is typically 20 to 40% too narrow, by our tests, and can be under half the real one."]}, "run_times": {"this_property": ["r²SCAN relaxation in a fixed cell, 5 runs (8 atoms, 200 k-points): from 5 s (1 step) to 13 s (2 steps) on 16 vCPUs (AMD EPYC), summing to 41 s.", "r²SCAN single point with band energies, 3 runs (8 atoms, bands at 44 k-points): from 11 s (4×4×4 k-mesh) to 26 s (128 k-points) on 4 vCPUs, summing to 48 s.", "Together these used 14 vCPU-minutes."]}}